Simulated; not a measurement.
{"formula": "Co2TeO3", "space_group": "C2/c", "property": "infrared spectrum", "method": {"name": "r²SCAN+U (U = 2.3 eV on Co), from the harmonic vibrations at Γ and the Born charges, with those charges from Berry phases, and with the electronic permittivity in HSE06", "program": "dft", "known_error": "In our tests of r²SCAN on 200 measured infrared and Raman lines of 41 crystals, half of the frequencies were within 1.6% and nine in ten within 7%, soft ones worst, but no intensity was compared with a measurement; none of those tests was on a magnet."}, "notes": ["In our tests HSE06's electronic permittivity was 5% below the measured one in MnO, and 7 to 25% below PBEsol+U's in four oxides.", "By symmetry, the optical modes are 8Ag + 10Bg, seen in Raman spectra alone; and 7Au + 8Bu, seen in infrared spectra alone.", "Only a few kinds of bond are examined in naming a mode's motion, so it may also stretch others.", "The lines are at their harmonic, transverse frequencies. Stability away from Γ wasn't calculated. Intensities are areas, averaged over directions and for a mole of the formula as it's written. A relative one has the largest as 100, and is null where symmetry forbids the line. Brackets give the direction of the field that is absorbed. Only the main shares of the kinetic energy are given.", "The values leave out spin–orbit coupling.", "The remaining notes are on the crystal's structure and ground state.", "In our tests on oxides, the gap in r²SCAN with a U missed measured ones by 0.5 eV on average, and was about as often too wide as too narrow.", "r²SCAN+U can choose the wrong magnetic order, or give one to a crystal that really has none."], "caution": "Some of these results are doubtful; see the notes after them.", "structure": {"cell": {"a": 10.802, "b": 5.544, "c": 6.579, "beta": 121.24}, "sites": [["Co", "8f", 0.1817, 0.1299, 0.2776], ["Te", "4e", 0, 0.5805, 0.25], ["O", "4e", 0, 0.2216, 0.25], ["O", "8f", 0.2251, 0.4896, 0.3792]], "relaxed_in": "r²SCAN+U (U = 2.3 eV on Co)", "starting_structure": "a calculated one from the Alexandria database"}, "values": {"infrared_active_lines": 15, "strongest_line_cm-1": 504, "its_intensity_km_per_mol": 983, "total_intensity_km_per_mol": 3787, "highest_polar_longitudinal_frequency_cm-1": 654, "lines": [{"frequency_cm-1": 79, "symmetry": "Bg", "relative_intensity": null, "raman_active": true, "kinetic_energy": "Te 57%, Co 33%"}, {"frequency_cm-1": 89, "symmetry": "Ag", "relative_intensity": null, "raman_active": true, "kinetic_energy": "Co 53%, Te 35%"}, {"frequency_cm-1": 102, "symmetry": "Bu (⊥ b)", "relative_intensity": 6, "raman_active": false, "kinetic_energy": "Co 53%, Te 39%"}, {"frequency_cm-1": 104, "symmetry": "Bg", "relative_intensity": null, "raman_active": true, "kinetic_energy": "Te 70%, Co 28%"}, {"frequency_cm-1": 107, "symmetry": "Au (∥ b)", "relative_intensity": 0, "raman_active": false, "kinetic_energy": "Co 84%"}, {"frequency_cm-1": 124, "symmetry": "Bu (⊥ b)", "relative_intensity": 9, "raman_active": false, "kinetic_energy": "Co 59%, Te 34%"}, {"frequency_cm-1": 132, "symmetry": "Ag", "relative_intensity": null, "raman_active": true, "kinetic_energy": "Co 57%, Te 34%"}, {"frequency_cm-1": 143, "symmetry": "Bg", "relative_intensity": null, "raman_active": true, "kinetic_energy": "Co 64%, Te 31%"}, {"frequency_cm-1": 167, "symmetry": "Bu (⊥ b)", "relative_intensity": 25, "raman_active": false, "kinetic_energy": "O 84%, Te 15%"}, {"frequency_cm-1": 171, "symmetry": "Bg", "relative_intensity": null, "raman_active": true, "kinetic_energy": "Co 77%, Te 20%"}, {"frequency_cm-1": 173, "symmetry": "Ag", "relative_intensity": null, "raman_active": true, "kinetic_energy": "Co 89%"}, {"frequency_cm-1": 183, "symmetry": "Au (∥ b)", "relative_intensity": 4, "raman_active": false, "kinetic_energy": "Co 70%, Te 28%"}, {"frequency_cm-1": 211, "symmetry": "Bg", "relative_intensity": null, "raman_active": true, "kinetic_energy": "O 90%"}, {"frequency_cm-1": 243, "symmetry": "Bu (⊥ b)", "relative_intensity": 15, "raman_active": false, "kinetic_energy": "Co 57%, Te 23%, O 20%"}, {"frequency_cm-1": 272, "symmetry": "Ag", "relative_intensity": null, "raman_active": true, "kinetic_energy": "Co 79%"}, {"frequency_cm-1": 281, "symmetry": "Bg", "relative_intensity": null, "raman_active": true, "kinetic_energy": "Co 62%, O 22%, Te 16%"}, {"frequency_cm-1": 284, "symmetry": "Au (∥ b)", "relative_intensity": 0, "raman_active": false, "kinetic_energy": "Co 85%"}, {"frequency_cm-1": 310, "symmetry": "Bu (⊥ b)", "relative_intensity": 39, "raman_active": false, "kinetic_energy": "O 81%, Co 19%", "motion": "stretches Co–O"}, {"frequency_cm-1": 337, "symmetry": "Bg", "relative_intensity": null, "raman_active": true, "kinetic_energy": "O 88%", "motion": "stretches Co–O and Te–O"}, {"frequency_cm-1": 347, "symmetry": "Au (∥ b)", "relative_intensity": 20, "raman_active": false, "kinetic_energy": "O 90%", "motion": "stretches Co–O"}, {"frequency_cm-1": 347, "symmetry": "Ag", "relative_intensity": null, "raman_active": true, "kinetic_energy": "O 89%", "motion": "stretches Co–O"}, {"frequency_cm-1": 351, "symmetry": "Bu (⊥ b)", "relative_intensity": 96, "raman_active": false, "kinetic_energy": "O 88%", "motion": "stretches Co–O"}, {"frequency_cm-1": 384, "symmetry": "Bg", "relative_intensity": null, "raman_active": true, "kinetic_energy": "O 95%", "motion": "stretches Co–O"}, {"frequency_cm-1": 416, "symmetry": "Ag", "relative_intensity": null, "raman_active": true, "kinetic_energy": "O 99%", "motion": "stretches Te–O"}, {"frequency_cm-1": 417, "symmetry": "Au (∥ b)", "relative_intensity": 9, "raman_active": false, "kinetic_energy": "O 96%", "motion": "stretches Te–O and Co–O"}, {"frequency_cm-1": 504, "symmetry": "Bu (⊥ b)", "relative_intensity": 100, "raman_active": false, "kinetic_energy": "O 82%, Co 18%", "motion": "stretches Co–O"}, {"frequency_cm-1": 511, "symmetry": "Au (∥ b)", "relative_intensity": 47, "raman_active": false, "kinetic_energy": "O 90%", "motion": "stretches Co–O and Te–O"}, {"frequency_cm-1": 519, "symmetry": "Ag", "relative_intensity": null, "raman_active": true, "kinetic_energy": "O 86%", "motion": "stretches Co–O"}, {"frequency_cm-1": 540, "symmetry": "Bg", "relative_intensity": null, "raman_active": true, "kinetic_energy": "O 87%", "motion": "stretches Co–O"}, {"frequency_cm-1": 557, "symmetry": "Au (∥ b)", "relative_intensity": 0, "raman_active": false, "kinetic_energy": "O 95%", "motion": "stretches Te–O and Co–O"}, {"frequency_cm-1": 577, "symmetry": "Ag", "relative_intensity": null, "raman_active": true, "kinetic_energy": "O 95%", "motion": "stretches Te–O"}, {"frequency_cm-1": 625, "symmetry": "Bu (⊥ b)", "relative_intensity": 16, "raman_active": false, "kinetic_energy": "O 97%", "motion": "stretches Co–O"}, {"frequency_cm-1": 634, "symmetry": "Bg", "relative_intensity": null, "raman_active": true, "kinetic_energy": "O 98%", "motion": "stretches Co–O"}]}, "ground_state": {"method": "r²SCAN+U", "program": "dft", "energy_above_hull_meV_per_atom": 250, "magnetic_order": "antiferromagnetic"}, "notes_on_the_results": {"notes": ["The second strongest line, at 351 cm⁻¹, is 96% as strong as the strongest, so a small error could make them change places.", "The Born charges, as means over directions and each element's atoms, are 2.40 for Co, 1.90 for Te and −2.24 for O. A line's dipole needn't follow from the mean Born charges, since their principal values run from 1.39 to 3.12 for Co, from 0.53 to 3.99 for Te and from −3.12 to −1.33 for O."]}, "run_times": {"this_property": ["r²SCAN+U finite-difference Γ-point phonons with their ground state (24 atoms, 72 k-points, spin-polarised): 21 min on 16 vCPUs (Intel Xeon).", "r²SCAN+U single point with Berry-phase polarisation, 19 runs (24 atoms, 168 k-points, spin-polarised): 31 s to 4.8 min each on 16 vCPUs, summing to 58 min.", "HSE06 single point (24 atoms, 24 k-points, spin-polarised): 15 min on 16 vCPUs (Intel Xeon).", "HSE06 DFPT permittivity and Born charges with their ground state (24 atoms, 24 k-points, further k-points of its own for the field's response, spin-polarised): 98 min on 32 vCPUs (Intel Xeon).", "Together these used 77 vCPU-hours."]}}